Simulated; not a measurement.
{"formula": "PdCrSe4", "space_group": "C2/m", "property": "band gap", "method": {"name": "HSE06, without phonons or spin–orbit coupling", "program": "dft", "known_error": "In our tests HSE06 left no gap in two magnets that are measured to have one of about 1 eV or more."}, "notes": ["The calculation keeps the crystal's symmetry, so it could miss a gap that needs orbitals or charges to order, or atoms to pair.", "The remaining notes are on the crystal's structure and ground state.", "Without a U, r²SCAN+rVV10 can turn an insulating sulfide or selenide with moments into a metal, as r²SCAN did GaV₄S₈ in our tests, though most such metals had no gap in HSE06 either.", "r²SCAN+rVV10 can give a metal moments that are too large, or that the real one lacks, and can choose the wrong order."], "structure": {"cell": {"a": 12.227, "b": 3.658, "c": 6.319, "beta": 120.37}, "sites": [["Pd", "2a", 0, 0, 0], ["Cr", "2d", 0, 0.5, 0.5], ["Se", "4i", 0.1275, 0, 0.4612], ["Se", "4i", 0.371, 0, 0.042]], "relaxed_in": "r²SCAN+rVV10", "starting_structure": "a calculated one from the Alexandria database"}, "values": {"band_gap_eV": 0.0}, "ground_state": {"method": "r²SCAN+rVV10", "program": "dft", "energy_above_hull_meV_per_atom": 34, "band_gap_eV": 0.0, "magnetic_order": "antiferromagnetic"}, "run_times": {"this_property": ["HSE06 single point with band energies (12 atoms, 100 k-points, bands at 5 k-points, spin-polarised): 2.9 min on 16 vCPUs (AMD EPYC).", "HSE06 single point with band energies (12 atoms, 100 k-points, bands at 5 k-points, spin-polarised): 2.0 min on 32 vCPUs (AMD EPYC).", "PBEsol+U single point, 6 runs (12 atoms, 15 k-points, spin-polarised): 9 to 12 s each on 4 vCPUs (AMD EPYC), summing to 62 s.", "PBEsol+U search for the lowest filling of the orbitals (12 atoms, 15 k-points, spin-polarised, light settings): 18 s on 4 vCPUs (AMD EPYC).", "Together these used 1.9 vCPU-hours."]}}